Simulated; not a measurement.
{"formula": "Cr2ZrO8", "space_group": "Pmn2_1", "property": "band gap under pressure", "method": {"name": "r²SCAN, from cells of slightly less and more volume with the shape and atoms relaxed, at 0 K", "program": "dft", "known_error": "In our tests of r²SCAN on nine mostly stiff crystals without moments, the gap's dE/d ln V was on average 1.0 eV from the measured one and its dE/dP 7 meV per GPa, though a soft crystal's error per GPa can be many times that."}, "notes": ["The remaining notes are on the crystal's structure and ground state.", "In a chromate or an alkali metal's vanadate, the gap in r²SCAN can be too wide, as four were by 15 to 23% in our tests."], "caution": "Some of these results are doubtful; see the notes after them.", "values": {"gap_slope_with_pressure_meV_per_GPa": null, "gap_slope_with_log_volume_eV": null, "least_direct_gap_slope_with_log_volume_eV": null, "hydrostatic_bulk_modulus_GPa": null}, "structure": {"cell": {"a": 5.68, "b": 7.622, "c": 8.814}, "sites": [["Cr", "2a", 0, 0.0369, 0], ["Cr", "2a", 0, 0.5852, 0.3233], ["Zr", "2a", 0, 0.2459, 0.6178], ["O", "2a", 0, 0.1021, 0.8203], ["O", "2a", 0, 0.1996, 0.1077], ["O", "2a", 0, 0.4018, 0.4266], ["O", "2a", 0, 0.7477, 0.4317], ["O", "4b", 0.2377, 0.9144, 0.0341], ["O", "4b", 0.2401, 0.5943, 0.2154]], "relaxed_in": "r²SCAN", "starting_structure": "a guess, made by putting other elements into another crystal's structure, and relaxing or resizing it with learned potentials"}, "ground_state": {"method": "r²SCAN", "program": "dft", "energy_above_hull_meV_per_atom": 0, "band_gap_eV": 2.61, "magnetic_order": "none"}, "notes_on_the_results": {"notes": ["Under pressure the structure rearranges, with atoms moving by up to 0.17 Å, so the numbers that follow may be far off, and don't count as results. With 2% less and more volume (steps of 0.02 in ln V), and the shape and atoms relaxed, the pressure changes by +0.49 and −0.35 GPa, which is a bulk modulus of 21.0 GPa. Each 1% of volume changes a by 0.05%, b by 1.25% and c by −0.30%. The r²SCAN gap changes by −7 meV when squeezed and by −36 meV when stretched. Those make no single slope. The squeezed side alone gives a dE/d ln V of 0.35 eV and the stretched side −1.81, and neither counts as a result. The least direct gap changes by −14 meV when squeezed and by −7 meV when stretched. Those make no single slope. The squeezed side alone gives a dE/d ln V of 0.69 eV and the stretched side −0.35, and neither counts as a result."]}, "run_times": {"this_property": ["r²SCAN relaxation in a fixed cell, 8 runs (22 atoms, 120 k-points): from 23 s (2 steps) to 49 s (6 steps) on 16 vCPUs (AMD EPYC), summing to 5.2 min.", "r²SCAN single point with band energies, 3 runs (22 atoms, 24 k-points): from 10 s (bands at 30 k-points) to 13 s (bands at 48 k-points) on 16 vCPUs (AMD EPYC), summing to 34 s.", "Together these used 92 vCPU-minutes."]}}